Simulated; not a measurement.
{"formula": "NbVPd4", "space_group": "C2/m", "property": "electric field gradients and quadrupole couplings", "method": {"name": "r²SCAN", "program": "our DFT code", "known_error": "In our tests on 74 crystals, none a known magnet or with a U, 83 quadrupole couplings lay typically 10% from the measured ones, but small ones can be far off, and in four salts with nearly degenerate d orbitals Fe's Mössbauer splittings were mostly 1.6 to 3 times too large."}, "notes": ["The gradients are for atoms at rest. Vzz is the tensor's principal value of largest size. A coupling is the size of eQVzz/h, for the isotope's tabulated quadrupole moment Q (Stone, IAEA, INDC(NDS)-0833, 2021). A site's number counts its element's sites in the structure's order.", "The gradients are those of the magnetic state, whose order, uneven filling of the orbitals or slight distortion can give a site a gradient or an asymmetry that the structure's symmetry forbids. Where it makes a site's atoms differ, the largest is given. An NQR line leaves out the hyperfine field of that order, which would split it.", "The remaining notes are on the crystal's structure and ground state.", "r²SCAN can give a metal moments that are too large, or that the real one lacks, and can choose the wrong order."], "caution": "Some of these results are doubtful; see the notes after them.", "structure": {"cell": {"a": 4.731, "b": 8.39, "c": 4.724, "beta": 105.27}, "sites": [["Nb", "2a", 0, 0, 0], ["V", "2d", 0, 0.5, 0.5], ["Pd", "4g", 0, 0.3373, 0], ["Pd", "4h", 0, 0.1639, 0.5]], "relaxed_in": "r²SCAN", "starting_structure": "a calculated one from the Alexandria database"}, "values": {"sites": {"Nb": {"Vzz_1e21_V_per_m2": 3.86, "asymmetry": 0.36, "Vzz_axis": "towards a neighbouring V", "isotope": "93Nb", "quadrupole_coupling_size_MHz": 29.9, "highest_NQR_line_MHz": 4.92}, "V": {"Vzz_1e21_V_per_m2": 1.85, "asymmetry": 0.76, "isotope": "51V", "quadrupole_coupling_size_MHz": 2.33, "highest_NQR_line_MHz": 0.468}, "Pd1": {"Vzz_1e21_V_per_m2": 5.13, "asymmetry": 0.12, "isotope": "105Pd", "quadrupole_coupling_size_MHz": 81.8, "highest_NQR_line_MHz": 24.5}, "Pd2": {"Vzz_1e21_V_per_m2": 5.44, "asymmetry": 0.19, "isotope": "105Pd", "quadrupole_coupling_size_MHz": 86.9, "highest_NQR_line_MHz": 25.9}}}, "ground_state": {"method": "r²SCAN", "program": "our DFT code", "energy_above_hull_meV_per_atom": 14, "magnetic_order": "antiferromagnetic"}, "notes_on_the_results": {"notes": ["By Löwdin's projections, Nb's d orbitals hold 4.17 electrons, and dxy + dx²−y² − (dxz + dyz)/2 − dz² is −0.06, with z along the axis of Vzz. These counts move charge from anions to cations, so they compare only between sites with like neighbours, and to about 0.03 electron. A positive imbalance makes Vzz more positive, but uneven p orbitals, which aren't counted, often outweigh it.", "The gradient at Pd1 and Pd2 is what is left of large parts that cancel. In our repeats of gradients over 0.3 × 10²¹ V/m² that passed our other checks, our DFT code's and VASP's sizes differed by over a quarter at 3 of 36 sites of Pd and 12 of 55 of Pt.", "At V, Pd1 and Pd2, a coarser mesh of k-points may change the gradient by up to a quarter, or by 0.04 × 10²¹ V/m² where it is small."]}, "run_times": {"this_property": ["Our DFT code, r²SCAN single point with electric field gradients, 2 runs (12 atoms, spin-polarised): 88 s (1,056 k-points) and 1.9 min (486 k-points) on 16 vCPUs (AMD EPYC).", "Our DFT code, r²SCAN single point (12 atoms, 486 k-points, spin-polarised): 67 s on 16 vCPUs (AMD EPYC).", "Together these used 72 vCPU-minutes."]}}